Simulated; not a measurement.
{"formula": "K3IrCl7", "space_group": "Cm", "property": "band gap", "method": {"name": "HSE06, without phonons or spin–orbit coupling", "program": "The DFT code (and the DFT code for the ground state's spin–orbit coupling)", "known_error": "In our one test on a magnet of a 4d or 5d metal HSE06's gap was about 2 eV wider than the measured one, and in 44 magnetic insulators of 3d metals it missed by 0.7 eV on average."}, "notes": ["Whether the gap is direct is judged in the zone of the magnetic cell, which is twice as large as the crystal's primitive cell and folds its bands.", "HSE06 with spin–orbit coupling isn't set up here for magnets.", "Spin–orbit coupling, which is left out, may change this gap.", "An atomic sphere holds only a third to three quarters of a 4d or 5d ion's spin.", "The remaining notes are on the crystal's structure and ground state.", "The ground state's two gaps alone don't show whether spin–orbit coupling has inverted the bands.", "The magnetic orders were compared without spin–orbit coupling, which is strong on Ir, and can change which is lowest.", "r²SCAN+rVV10 can choose the wrong magnetic order, or give one to a crystal that really has none."], "caution": "The crystal's structure or ground state is in some doubt; see the notes after the results.", "structure": {"cell": {"a": 8.532, "b": 9.403, "c": 7.931, "beta": 106.37}, "sites": [["K", "2a", 0, 0, 0], ["K", "4b", 0.0514, 0.2727, 0.5508], ["Ir", "2a", 0.4818, 0, 0.0595], ["Cl", "2a", 0.3434, 0, 0.2842], ["Cl", "2a", 0.6206, 0, 0.846], ["Cl", "2a", 0.874, 0, 0.5961], ["Cl", "4b", 0.1533, 0.324, 0.2089], ["Cl", "4b", 0.3076, 0.1724, 0.8968]], "relaxed_in": "r²SCAN+rVV10", "starting_structure": "a calculated one from the Alexandria database"}, "values": {"band_gap_eV": 1.29, "gap_type": "indirect", "least_direct_gap_eV": 1.38, "band_gap_with_spin_orbit_eV": null, "sizes_of_the_largest_moments_within_atomic_spheres_μB": {"Ir": 0.57}}, "ground_state": {"method": "r²SCAN+rVV10", "program": "The DFT code, and the DFT code for spin–orbit coupling, in r²SCAN's locally collinear form", "energy_above_hull_meV_per_atom": 85, "band_gap_eV": 0.22, "band_gap_with_spin_orbit_eV": 0.38, "magnetic_order": "antiferromagnetic", "kind_of_order_is_decided_in_this_method": false}, "notes_on_the_results": {"notes": ["The remaining notes are on the crystal's structure and ground state.", "The magnetic order is undecided, since the lowest states are too close to rank with confidence.", "Spin–orbit coupling takes the ground state's largest spin moment from 0.50 to 0.06 μB.", "The two runs' gaps are 0.38 eV with the coupling and 0.23 eV without it. The gap with the coupling is given as it stands, so its difference from the ground state's own gap includes the change of PAW data.", "With spin–orbit coupling, Ir's spin density can point many ways within each atom, and r²SCAN has no unique form for that. The run with it takes the locally collinear form, which follows the spin's direction at each point. The gap and Ir's spin can depend strongly on that choice, and on the code. The projected form, which is the DFT code's default and takes only the spin along one axis, tends to give narrower gaps, and the multicollinear form wider ones. None is known to be the most accurate."]}, "run_times": {"this_property": ["HSE06 single point with band energies, 2 runs (22 atoms, 16 k-points, spin-polarised): 68 s (bands at 5 k-points) and 77 s (bands at 4 k-points) on 32 vCPUs (Intel Xeon)."]}}